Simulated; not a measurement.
{"material": "amorphous Hf₀.₈Ti₀.₂O₂ on 4H-SiC", "family": "amorphous insulators on GaN and silicon carbide", "design": {"channel": "4H-SiC", "host": "Hf", "guest": "Ti", "share": 0.2, "nitrogen": 0}, "what": "band alignment of amorphous Hf₀.₈Ti₀.₂O₂ on 4H-SiC(0001)", "method": "The line-up is the mean of 10 stacks in r²SCAN, and the insulator's edges are the median of 6 vibrating cells in dielectric-dependent PBE0. All were quenched with the learned potential PET-MAD. The channel's edges are HSE06's, with spin–orbit coupling. The code is our DFT code, but for the channel's lattice and spin–orbit shift and the permittivity, which are VASP's. The interfaces are abrupt, with no interlayer. A stack has a gap if r²SCAN gives it over 0.3 eV at its one k-point. The others are averaged in, and the barriers are unsound if they are the majority. The optical permittivity is from r²SCAN in VASP.", "check_against_measurements": {"summary": "Barriers for holes were compared with 18 photoemission values from three groups, mostly of simple oxides on GaN. A change of insulator within one group's values was 0.63 eV off, against 1.03 eV for predicting no change, but among the metal oxides alone it was hardly better than predicting no change. Barriers for electrons failed the same check (1.6 eV off, no better than no change), and oxynitrides, the interface's own dipole and the other properties are unchecked.", "properties": {"barrier for holes": {"bar": "missed, with an error in a change of 0.63 eV, where 0.5 was allowed and predicting no change gives 1.03", "least_change_taken_as_resolved": "0.65 eV"}}, "failed": {"barrier for electrons": "an error in a change of 1.63 eV, against a bar of 0.50 and 1.60 for predicting no change"}}, "known_limit": "Against 12 measured cases on GaN and SiC, ten of this method's conduction edges were within about 0.8 eV, as often high as low. MgO's was about 3 eV too low, and that of an oxide of Al and Ti 1.5 eV too high. So a change in the barrier for electrons between insulators was no better than predicting none.", "caveats": ["By our own rule, a cell is partly crystallised if its cations' strongest Bragg peak is over half a perfect crystal's. Glassy ones have 0.15 to 0.4 of it, and some lie between.", "The hybrid's gaps of these glasses can miss those of real films by about 2 eV either way. Silica's is 9.9 eV against a measured 8.9 (Afanas'ev and Stesmans, 2000), and MgO's barriers on GaN are 2.3 eV for holes and 0.1 for electrons, against a measured 1.2 and 2.8 (Supardan and colleagues, 2019)."], "against_photoemission": "This very pair wasn't compared. In the check's HfO₂ on 4H-SiC, the insulator's conduction edge over the channel's valence edge is 0.23 eV above one group's measured value, and the barrier for holes is 0.57 eV above one group's measured value. This design may miss by another amount.", "percent_of_stacks_with_a_gap": 100.0, "channel_gap_ev": 3.137, "values": {"electron_barrier_ev": 0.417, "hole_barrier_ev": 2.039, "insulator_gap_ev": 5.593, "density_g_cm3": 7.805, "optical_permittivity": 4.188}, "standard_errors_of_sampling": {"electron_barrier_ev": 0.116, "hole_barrier_ev": 0.086, "insulator_gap_ev": 0.161, "density_g_cm3": 0.136, "optical_permittivity": 0.069}, "partly_crystallised_but_counted_with_the_rest": {"stacks": "0 of 10", "cells_of_the_glass": "0 of 6"}, "definitions": "The barrier for holes is the channel's valence edge less the insulator's, and that for electrons is the insulator's conduction edge less the channel's. By our own rule, the glass's valence edge passes over one filled level for every 20 anions, which in oxides usually puts it 0.2 to 0.7 eV under the highest, and with nitrogen can put it further. Its conduction edge passes over up to as many empty levels that are spread over fewer than ten atoms.", "run_times": ["r²SCAN and HSE06 on the channel's crystal in our DFT code (8 atoms): 8 s on 16 vCPUs (Intel Xeon).", "melt, quench and vibrations of the glass with PET-MAD, 6 runs (105 atoms): 1,038 to 2,885 s each on 4 vCPUs (AMD EPYC, Intel Xeon).", "r²SCAN relaxation of the glass in our DFT code, 6 runs (105 atoms): 262 to 854 s each on 16 vCPUs (AMD EPYC, Intel Xeon).", "levels of the glass in our DFT code, once with HSE06 and twice with dielectric-dependent PBE0, 6 runs (105 atoms): 416 to 771 s each on 16 vCPUs (AMD EPYC, Intel Xeon).", "melt and quench of the insulator on the channel with PET-MAD, 10 runs (270 atoms): 1,219 to 1,654 s each on 16 vCPUs (AMD EPYC).", "r²SCAN relaxation of the stack in our DFT code, 10 runs (366 atoms): 202 to 742 s each on 16 vCPUs (AMD EPYC, Intel Xeon)."]}